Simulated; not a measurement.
{"formula": "Sc2O2S", "space_group": "P6_3/mmc", "property": "vacancy", "of": {"defect": "S vacancy", "charge": 0}, "method": {"name": "r²SCAN supercell, relaxed in a fixed cell", "program": "dft", "known_error": "In 25 pure metals the vacancy's energy was 0.3 eV from the measured one on average and up to 1.1 eV off, and five vacancies other than O's in compounds with a gap were 0.2 to 1.1 eV too low; no alloy or metallic compound was checked, and of magnetic compounds only two oxides, whose O vacancies were 0.3 and 0.9 eV too high."}, "notes": ["It is in a supercell of 90 atoms that repeats every 10.6 Å.", "In the compound the chemical potential of S is at most its element's, and wherever it is lower, the vacancy costs less by as much.", "Only the neutral defect was calculated, though in a crystal with a gap a charged one may cost less.", "The remaining notes are on the crystal's structure and ground state.", "The gap in r²SCAN is typically 20 to 30% too narrow, by our tests."], "values": {"formation_energy_with_its_atom_put_in_its_element_eV": 4.38, "the_same_with_no_atom_moved_eV": 4.44, "element_as": "orthorhombic S₈ (space group Fddd)", "change_of_net_moment_muB": 0.0}, "structure": {"cell": {"a": 3.528, "c": 12.543}, "sites": [["Sc", "4f", "1/3", "2/3", 0.1065], ["O", "4f", "1/3", "2/3", 0.5652], ["S", "2b", 0, 0, 0.25]], "relaxed_in": "r²SCAN", "starting_structure": "a measured one from the Crystallography Open Database"}, "ground_state": {"method": "r²SCAN", "program": "dft", "energy_above_hull_meV_per_atom": 0, "magnetic_order": "none"}, "notes_on_the_results": {"notes": ["Relaxing moves the nearest atoms: 6 Sc by 0.01 Å outwards; 6 O by 0.03 Å inwards.", "The crystal's gap in r²SCAN is 2.36 eV, and the vacancy leaves 2.0 electrons in it, about 1.8 eV above the valence band.", "A learned potential (PET-OMat) gave DFT its first guess, and found no other low minimum by pushing the atoms around this vacancy."]}, "run_times": {"this_property": ["The learned potential PET-OMat, relaxations of a supercell with a vacancy (89 atoms, 1 defect position): 57 s on 16 vCPUs (AMD EPYC).", "r²SCAN relaxation in a fixed cell, 2 runs (2×2×2 k-mesh): 23 s (89 atoms, 6 steps) and 25 s (90 atoms, 4 steps) on 16 vCPUs (AMD EPYC).", "r²SCAN single point, 3 runs (89 atoms): from 25 s (2×2×2 k-mesh, spin-polarised) to 31 s (3×3×3 k-mesh) on 16 vCPUs (AMD EPYC), summing to 81 s.", "r²SCAN single point, 2 runs: 6 s (10 atoms, 243 k-points) and 41 s (89 atoms, 2×2×2 k-mesh) on 4 vCPUs (AMD EPYC).", "r²SCAN single point (10 atoms, 72 k-points): 5 s on 4 vCPUs (AMD EPYC).", "Together these used 53 vCPU-minutes.", "Its runs, timed or not, include those on the perfect crystal, but not any shared ones behind its element's energy."]}}